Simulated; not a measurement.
{"formula": "Cu2MoSe4", "space_group": "P-42m", "property": "point defect", "of": {"defect": "interstitial H"}, "method": {"name": "HSE06 supercell at one k-point, with the atoms held where r²SCAN+rVV10 left them after a search in PBEsol, and corrected for its size", "program": "VASP 6.6.1, with our DFT code for the band gap and the permittivities, and pydefect 0.10.1 for the correction"}, "notes": ["Charges from +1 to −1 were calculated, in a supercell of 56 atoms whose images lie 11.0 Å apart. There, at one mean-value k-point, away from Γ, VASP relaxed eleven defect structures with PBEsol, and then, with r²SCAN+rVV10, the best at each charge that the defect held. A relaxation stops, often at its first step in the second functional, once it is predicted to gain under 4 meV more in the first or 8 meV in the second, and that gain is counted. One that runs out of steps may have up to 50 meV left. The size correction (after Kumagai and Oba) uses a static permittivity of 6.4 to 8.6 by axis.", "Only its likeliest places were calculated, so a lower one may have been missed. Only the nearest neighbours are listed, so longer bonds may be left out.", "The remaining notes are on the crystal's structure and ground state.", "r²SCAN+rVV10 puts Cu's and Ag's filled d levels too high, so such a compound's gap is typically 0.6 to 1.1 eV too narrow, and can close."], "structure": {"cell": {"a": 5.497, "c": 5.48}, "sites": [["Cu", "2e", 0.5, 0, 0], ["Mo", "1a", 0, 0, 0], ["Se", "4n", 0.2441, 0.2441, 0.2566]], "relaxed_in": "r²SCAN+rVV10", "starting_structure": "a calculated one from the Alexandria database"}, "values": {"host_band_gap_eV": 1.35, "stable_charges": [1, 0], "further_charges_may_be_stable": true, "transition_levels": [{"charges": "+1/0", "above_valence_band_eV": 0.61, "below_conduction_band_eV": 0.74}]}, "ground_state": {"method": "r²SCAN+rVV10", "program": "our DFT code", "energy_above_hull_meV_per_atom": 45, "magnetic_order": "none"}, "notes_on_the_results": {"notes": ["VASP then ran HSE06 on four of the defect's structures and on the perfect cell, with the atoms held. Those are the states that were stable in r²SCAN or might become so, and the hybrid hasn't tested any other charge. The valence-band top is the perfect cell's highest level, moved by r²SCAN's step from its k-point to the true top, and the gap of 1.4 eV is HSE06's by our DFT code.", "As the Fermi level rises through the gap, the defect's charge goes from +1 to 0. (+1/0) lies 0.61 eV above the valence-band top and 0.74 eV below the conduction-band bottom. No negative state was found to be stable in the gap (but no starting structure put a second electron into the first one's distortion).", "Counting from the valence-band top, the study from r²SCAN+rVV10's energies, in the same gap, has (+1/0) at 0.67 eV. That study's energy at a charge of 0 isn't plain r²SCAN's, whose self-interaction tends to spread a carrier. The trapped electron's energy is taken from its orbital, as calculated in the same structure without that carrier. Not all of that study's levels are settled.", "At a charge of +1, it has 1 Se at 1.47 Å. At a charge of 0, with one unpaired electron and 73% of the atoms' spin on one Mo, it has 1 Se at 1.51 Å.", "With self-interaction taken out, the study in r²SCAN traps an electron 0.69 eV from the conduction-band bottom, at a charge of 0. Methods can differ by half an eV or more on such a carrier, even on one structure.", "The remaining notes are on the crystal's structure and ground state.", "Another structure of this formula, one built by analogy with a form of Cu₂WSe₄, in space group I-42m, lies 8 meV per atom below the crystal."], "on_the_method": {"known_error": "This sort of defect wasn't checked systematically, but donors' levels deeper than 0.1 eV were 0.3 eV from measured ones on average, and anion vacancies' 0.5 eV."}}, "run_times": {"this_property": ["Our DFT code, r²SCAN single point, 2 runs (7 atoms): 7 s (54 k-points) and 14 s (250 k-points) on 4 vCPUs (AMD EPYC).", "Our DFT code, r²SCAN single point with band energies, 4 runs (7 atoms): from 11 s (108 k-points, bands at 4 k-points) to 22 s (128 k-points, bands at 99 k-points) on 4 vCPUs, summing to 61 s.", "Our DFT code, HSE06 single point with band energies (7 atoms, 5×5×5 k-mesh, bands at 6 k-points): 60 s on 16 vCPUs (AMD EPYC).", "Our DFT code, r²SCAN DFPT Γ-point phonons, permittivity and Born charges with their ground state (7 atoms, 128 k-points, further k-points of its own for the field's response): 34 s on 16 vCPUs (AMD EPYC).", "pydefect, finite-size charge corrections, 21 runs: 2 to 5 s each on 4 vCPUs, summing to 55 s.", "Its runs, timed or not, include those on the perfect crystal, and the semilocal search for the defect's structures."]}}